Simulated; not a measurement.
{"formula": "Rb3Ho2TmO6", "space_group": "C2/m", "property": "refractive index and optical absorption", "method": {"name": "r²SCAN by independent particles, moved to HSE06's gap, without excitons, local fields, phonons or spin–orbit coupling", "program": "our DFT code", "known_error": "We have no test with 4f electrons held in the core, and in our tests on 54 other crystals with direct gaps over 1.2 eV, it missed the refractive index measured below the gap by 3% on average."}, "notes": ["The 4f electrons of Ho and Tm are held in the core, so every transition from or to them is missing, and the real crystal can absorb light below these onsets.", "Coordinates of k are in the reciprocal axes of the conventional cell.", "The remaining notes are on the crystal's structure and ground state.", "Ho and Tm are calculated as trivalent, with their 4f electrons held in the core, so those moments and levels are left out. Their PAW files are pslibrary's, regenerated with an added f projector that was set by agreement with VASP.", "Tm's empty 4f level may really lie below the conduction band, and narrow the gap.", "The gap in r²SCAN is usually too narrow, unless a real 4f level lies inside it."], "structure": {"cell": {"a": 5.961, "b": 10.324, "c": 6.792, "beta": 107.01}, "sites": [["Rb", "2a", 0, 0, 0], ["Rb", "4g", 0, 0.3335, 0], ["Ho", "4h", 0, 0.1667, 0.5], ["Tm", "2d", 0, 0.5, 0.5], ["O", "4i", 0.2277, 0, 0.6743], ["O", "8j", 0.2233, 0.3348, 0.6743]], "relaxed_in": "r²SCAN", "starting_structure": "a calculated one from the Alexandria database"}, "values": {"refractive_index_at_long_wavelengths": 1.83, "electronic_permittivity": 3.33, "refractive_index_at_589_nm": 1.85, "refractive_index_at_589_nm_by_polarisation": {"perpendicular to the ab plane": 1.81, "along a": 1.87, "along b": 1.87}, "birefringence_at_long_wavelengths": 0.059, "birefringence_at_589_nm": 0.062, "abbe_number": 43, "onset_of_direct_absorption_at_1_per_μm_eV": 5.31, "onset_above_band_gap_eV": 0.19, "onset_of_direct_absorption_at_10_per_μm_eV": 5.6, "direct_absorption_at_589_nm_per_μm": 0, "efficiency_of_an_ideal_solar_cell_0.5_μm_thick_by_direct_absorption_percent": 0.0}, "ground_state": {"method": "r²SCAN", "program": "our DFT code", "energy_above_hull_meV_per_atom": 2, "magnetic_order_without_4f_moments": "none"}, "notes_on_the_results": {"notes": ["Every transition is moved up by 1.00 eV, which makes the least direct gap 5.22 eV, as in HSE06. The band gap in HSE06 is 5.12 eV, and without phonons nothing is absorbed between the two.", "The transition across r²SCAN's least direct gap, at a point near k = (0.5, 0.41, −0.5), is forbidden or nearly so: its Kane energy 2|p|²/m is under 0.01 eV. The first transition at that point whose mean Kane energy is 1 eV or more lies 2.86 eV higher.", "The polarisations' onsets lie close together: their spread, from where one reaches 1 per μm to where all do, is 0.05 eV.", "Up to 12 eV, the mean ε₂, smoothed by 0.1 eV, has peaks of 2.7 at 7.4 eV, 2.9 at 8.1 eV and 4.6 at 9.7 eV.", "The onsets share the error of HSE06's gap. In our tests on crystals other than halides to which it gave 4 to 6 eV, HSE06 missed 14 measured band gaps by 0.4 eV on average, nearly always too narrow, and 28 edges of absorption by as much, either way."]}, "run_times": {"this_property": ["Our DFT code, HSE06 single point with band energies (12 atoms, 30 k-points, bands at 8 k-points): 3.0 min on 16 vCPUs (Intel Xeon).", "Our DFT code, r²SCAN single point with independent-particle optics (12 atoms, 100 k-points, 104 bands, k·p interpolation between the k-points): 2.0 min on 4 vCPUs (Intel Xeon).", "Our DFT code, r²SCAN single point with independent-particle optics (12 atoms, 100 k-points, 1 k-point for the optics, 38 empty bands): 30 s on 4 vCPUs (Intel Xeon).", "Together these used 58 vCPU-minutes."]}}